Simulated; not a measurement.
{"formula": "Rb4TlF5", "space_group": "I4", "property": "band gap", "method": {"name": "HSE06, without phonons or spin–orbit coupling, but for the values that name the coupling", "program": "dft", "known_error": "In our tests on ten halides of Tl or Pb, HSE06 without spin–orbit coupling missed the measured gap by 0.3 eV on average, either way."}, "notes": ["The change that spin–orbit coupling makes to the gap is from HSE06 made self-consistent with it.", "In our tests on five halides of Tl or Pb, HSE06's gap with the coupling was 0.4 to 1.0 eV narrower than the measured one.", "Coordinates of k are in the reciprocal axes of the conventional cell."], "structure": {"cell": {"a": 8.848, "c": 5.681}, "sites": [["Rb", "8c", 0.1006, 0.2983, 0], ["Tl", "2a", 0, 0, 0.5158], ["F", "2a", 0, 0, 0.0904], ["F", "8c", 0.0983, 0.2992, 0.497]], "relaxed_in": "r²SCAN", "starting_structure": "a calculated one from the Open Quantum Materials Database"}, "values": {"band_gap_eV": 5.76, "gap_type": "indirect", "valence_top_at": "zone-boundary point k = (0.5, 0.5, 0.5)", "conduction_bottom_at": "zone-boundary point k = (0.5, 0.5, 0)", "least_direct_gap_eV": 5.91, "least_direct_gap_at": "zone-boundary point k = (0.5, 0, 0.5)", "band_gap_with_spin_orbit_eV": 5.45, "least_direct_gap_with_spin_orbit_eV": 5.49}, "ground_state": {"method": "r²SCAN", "program": "dft", "energy_above_hull_meV_per_atom": 6, "band_gap_eV": 5.01, "band_gap_with_spin_orbit_eV": 4.65, "magnetic_order": "none"}, "run_times": {"this_property": ["HSE06 single point with band energies, 2 runs (10 atoms, bands at 4 k-points): 9 s (3×3×3 k-mesh) and 14 s (45 k-points) on 16 vCPUs.", "HSE06+SOC single point with band energies (10 atoms, 3×3×3 k-mesh, bands at 4 k-points): 70 s on 16 vCPUs (AMD EPYC).", "Together these used 25 vCPU-minutes."]}}